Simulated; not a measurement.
{"formula": "Fe4NiRh5", "space_group": "P4/mmm", "property": "plasma frequency and Fermi velocity", "method": {"name": "r²SCAN", "program": "The DFT code and BoltzTraP2 26.3.1", "known_error": "In our tests on 28 metals, its plasma frequencies missed the measured ones by 13% in the median and were mostly too high, most of all in the magnets Fe and FeSn, at 1.7 and 2.6 times the measured."}, "notes": ["BoltzTraP2 interpolated the bands from 952 irreducible k-points. The sums over the Fermi surface are at 300 K, without spin–orbit coupling. The plasma frequency is Drude's, unscreened. All electrons are taken to have one mean free path λ, which isn't calculated. Correlations that make electrons heavier are left out.", "These are the figures of the magnetic order that is given, and can change much with that order.", "The remaining notes are on the crystal's structure and ground state.", "r²SCAN puts the magnetic metals Cr, Fe and Co too low in energy beside many of their compounds, so one that has been made can seem unstable, most of all where that element is among its competing phases.", "r²SCAN can give a metal moments that are too large, or that the real one lacks, and can choose the wrong order."], "caution": "The crystal's structure or ground state is in some doubt; see the notes after the results.", "values": {"plasma_frequency_eV": 5.04, "rms_fermi_velocity_1e5_m_per_s": 5.2, "resistivity_times_mean_free_path_1e-16_ohm_m2": 14.2, "lowest_plasma_frequency_eV": 4.68, "highest_plasma_frequency_eV": 5.21, "resistivity_times_mean_free_path_along_best_axis_1e-16_ohm_m2": 11.8, "resistivity_times_mean_free_path_along_worst_axis_1e-16_ohm_m2": 23.6, "spin_polarisation_of_current_percent": 70}, "structure": {"cell": {"a": 2.999, "c": 14.734}, "sites": [["Fe", "2g", 0, 0, 0.1926], ["Fe", "2g", 0, 0, 0.3976], ["Ni", "1a", 0, 0, 0], ["Rh", "1d", 0.5, 0.5, 0.5], ["Rh", "2h", 0.5, 0.5, 0.0994], ["Rh", "2h", 0.5, 0.5, 0.2981]], "relaxed_in": "r²SCAN", "starting_structure": "a calculated one from the Alexandria database"}, "ground_state": {"method": "r²SCAN", "program": "dft", "energy_above_hull_meV_per_atom": 11, "magnetic_order": "ferromagnetic"}, "notes_on_the_results": {"notes": ["The plasma frequency is 5.21 eV in the ab plane and 4.68 along c, with a root mean square of 5.04.", "The resistivity times λ is 11.8 × 10⁻¹⁶ Ω m² in the ab plane and 23.6 along c, with a harmonic mean of 14.2.", "The mean plasma frequency is 4.65 eV for the majority spin and 1.94 eV for the minority spin, which add in squares. In these sums the two spins have 0.08 and 0.39 states per eV and atom, with root-mean-square velocities of 11.4 and 2.21 × 10⁵ m/s. With one relaxation time, the current's spin polarisation is 70%, in favour of the majority spin.", "The remaining notes are on the crystal's structure and ground state.", "The ground state leaves out spin–orbit coupling, which is strong on Rh, and can change or remove the moments, and with them the order and any gap."]}, "run_times": {"this_property": ["r²SCAN single point with band energies, 10 runs (10 atoms, 676 k-points, spin-polarised): from 21 s (bands at 77 k-points) to 87 s (bands at 317 k-points) on 16 vCPUs, summing to 6.2 min.", "BoltzTraP2, band interpolation and Boltzmann transport, 4 runs (10 atoms, 20 bands): from 32 s (156 irreducible k-points) to 37 s (77 irreducible k-points) on 4 vCPUs (AMD EPYC), summing to 2.4 min.", "Together these used 1.8 vCPU-hours."]}}